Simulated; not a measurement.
{"formula": "Ba2TiO4", "space_group": "P2_1/c", "property": "relaxed structure and ground state", "method": {"name": "r²SCAN", "program": "VASP 6.6.1", "in_general": "The crystal is relaxed with density functional theory in VASP, a plane-wave PAW code, using r²SCAN, a meta-GGA functional, with spin. DFT starts from a learned potential's guess (PET-MAD or PET-OMat) where that lies near the starting structure, and from the starting structure too where the guess goes far. A few collinear magnetic orders are tried wherever a moment survives, and the relaxation keeps the starting symmetry unless such an order lowers it. All this is at 0 K, for perfectly ordered crystals, without zero-point energy, spin–orbit coupling, a Hubbard U or long-range dispersion forces. VASP gives the energies, forces and stresses, and our own optimiser moves the atoms and the cell, with the stress corrected for the finite cutoff."}, "structure": {"cell": {"a": 6.148, "b": 7.682, "c": 11.878, "beta": 117.47}, "sites": [["Ba", "4e", 0.0252, -0.0011, 0.3006], ["Ba", "4e", 0.3072, 0.1594, 0.0744], ["Ti", "4e", 0.3433, 0.7199, 0.0828], ["O", "4e", 0.1425, 0.6757, 0.6374], ["O", "4e", 0.2589, 0.6815, 0.4281], ["O", "4e", 0.2794, 0.0091, 0.5656], ["O", "4e", 0.3339, 0.2396, 0.8118]], "relaxed_in": "r²SCAN", "starting_structure": "a measured one from the Crystallography Open Database", "before_relaxation": {"space_group": "P2_1/c", "cell": {"a": 6.096, "b": 7.681, "c": 11.902, "beta": 117.77}, "sites": [["Ba", "4e", 0.0285, 0.0002, 0.3006], ["Ba", "4e", 0.31, 0.1588, 0.0754], ["Ti", "4e", 0.3413, 0.7202, 0.0824], ["O", "4e", 0.1445, 0.6757, 0.6396], ["O", "4e", 0.2505, 0.6801, 0.4267], ["O", "4e", 0.2872, 0.0066, 0.569], ["O", "4e", 0.3333, 0.2366, 0.8143]]}}, "values": {"volume_Å3_per_atom": 17.78, "density_g_per_cm3": 5.16, "formation_energy_eV_per_atom": -3.298, "cohesive_energy_eV_per_atom": 6.15, "band_gap_eV": 4.79, "least_direct_gap_eV": 4.91, "magnetic_order": "none"}, "measured": ["Measured at an unlisted temperature: a = 6.096 Å, b = 7.681 Å, c = 11.902 Å and β = 117.77° (Wu and Brown, Acta Crystallographica B 29, 2009, 1973; COD 2107242). The relaxed volume is 0.9% larger. In the measured cell, the relaxed fractional coordinates put every atom within 0.05 Å of its measured place."], "notes_on_the_results": {"notes": ["Relaxed Ba₂TiO₄: space group P2_1/c, 28 atoms in the primitive cell, 17.78 Å³ per atom, 5.16 g/cm³", "Neighbours: Ba1 has 8 O at 2.70 to 2.96 Å. Ba2 has 8 O at 2.55 to 3.47 Å and 1 Ti at 3.38 Å [2 more O at 3.65 to 3.75 Å]. Ti has 4 O (1 at 1.79, 2 at 1.82 and 1 at 1.83 Å) [TiO₄ tetrahedron, angles 105 to 112°]. O1 has 1 Ti at 1.82 Å and 4 Ba at 2.71 to 2.99 Å. O2 has 1 Ti at 1.83 Å and 5 Ba (4 at 2.69 to 3.08 and 1 at 3.47 Å). O3 has 1 Ti at 1.79 Å and 3 Ba (1 at 2.55, 1 at 2.80 and 1 at 2.96 Å). O4 has 1 Ti at 1.82 Å and 4 Ba (3 at 2.70 to 2.86 and 1 at 3.26 Å). The shortest Ba–Ba distance is 3.91 Å.", "Formation energy: −3.298 eV per atom, from bcc Ba (space group Im-3m), ω-Ti (space group P6/mmm, lower in r²SCAN than its usual form) and O₂ molecules.", "Cohesive energy: 6.15 eV per atom, from free atoms. The elements' own are Ba 2.03, Ti 4.67, O 2.81.", "Magnetism: no moments survive from a start with parallel spins.", "Band gap (r²SCAN): 4.79 eV, indirect, from the zone-boundary point k = (0.5, 0, 0) to Γ. The least direct gap is 4.91 eV, at Γ. Here k is in the reciprocal axes of the conventional cell."]}, "run_times": {"this_calculation": ["VASP, r²SCAN single point (28 atoms, 12 k-points, spin-polarised, light settings): 11 min on 4 vCPUs (Intel Xeon).", "VASP, r²SCAN single point (28 atoms, 40 k-points): 5.2 min on 16 vCPUs (Intel Xeon).", "The learned potential PET-OMat, finite-difference Hessian to precondition DFT's relaxation (28 atoms): 11 s on 4 vCPUs (Intel Xeon).", "VASP, r²SCAN relaxation (28 atoms, 12 k-points, 5 steps): 8.6 min on 16 vCPUs (AMD EPYC).", "VASP, r²SCAN single point with band energies (28 atoms, 24 k-points, bands at 104 k-points): 25 min on 16 vCPUs (AMD EPYC).", "Together these used 11 vCPU-hours."]}}